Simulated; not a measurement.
{"formula": "Fr3Ce(PO4)2", "space_group": "P-3m1", "property": "band gap", "method": {"name": "HSE06, without phonons or spin–orbit coupling", "program": "dft", "known_error": "We have no test on such magnets, and in our tests on 44 magnetic insulators of 3d metals HSE06 missed the measured gap by 0.7 eV on average."}, "notes": ["Spin–orbit coupling, which is left out, splits a partly filled f shell, and may change this gap markedly.", "The remaining notes are on the crystal's structure and ground state.", "Nearly all the compounds of Fr from which the hull is built are copies of like elements' compounds, so a missing competing phase is likelier than usual.", "r²SCAN+U can choose the wrong magnetic order, or give one to a crystal that really has none."], "caution": "The crystal's structure or ground state is in some doubt; see the notes after the results.", "values": {"band_gap_eV": 4.13, "gap_type": "direct", "valence_top_at": "Γ", "conduction_bottom_at": "Γ", "least_direct_gap_eV": 4.13, "band_gap_with_spin_orbit_eV": null, "sizes_of_the_largest_moments_within_atomic_spheres_μB": {"Ce": 0.94}}, "structure": {"cell": {"a": 5.982, "c": 8.738}, "sites": [["Fr", "1a", 0, 0, 0], ["Fr", "2d", "1/3", "2/3", 0.2324], ["Ce", "1b", 0, 0, 0.5], ["P", "2d", "1/3", "2/3", 0.7119], ["O", "2d", "1/3", "2/3", 0.8864], ["O", "6i", 0.192, 0.808, 0.6513]], "relaxed_in": "r²SCAN+U (U = 1 eV on Ce)", "starting_structure": "a guess, made by putting other elements into another crystal's structure, with its cell estimated from like compounds, by learned potentials and a fit to DFT's volumes"}, "ground_state": {"method": "r²SCAN+U", "program": "dft", "energy_above_hull_meV_per_atom": 0, "band_gap_eV": 2.2, "band_gap_with_spin_orbit_eV": 2.14, "magnetic_order": "ferromagnetic", "kind_of_order_is_decided_in_this_method": false}, "notes_on_the_results": {"notes": ["Both edges belong to the majority spin.", "HSE06 with spin–orbit coupling isn't set up here for magnets. The change that the coupling makes in r²SCAN+U would leave a gap of 4.07 eV, but what it does to this partly filled shell there needn't hold in HSE06.", "The remaining notes are on the crystal's structure and ground state.", "The magnetic order is undecided, since the lowest states are too close to rank with confidence."]}, "run_times": {"this_property": ["HSE06 single point with band energies (14 atoms, 36 k-points, bands at 4 k-points, spin-polarised): 7.8 min on 32 vCPUs (Intel Xeon)."]}}